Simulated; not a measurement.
{"formula": "Sr2EuAsCl3", "space_group": "P4/mmm", "property": "magnetic ordering temperature, exchange couplings and magnons", "method": {"name": "r²SCAN+U (U = 5.4 eV on Eu) linear response, with a classical Monte Carlo", "program": "The DFT code and UppASD 6.0.2", "known_error": "It gave 0.5 to 2.9 times the measured one, and came within a quarter for none."}, "notes": ["The spins are turned slightly, with all the electrons free to relax, and the energy is mapped on E = −Σ J e·e over pairs of unit vectors, so a positive J favours parallel spins.", "The magnons are from linear spin-wave theory without anisotropy.", "The Curie–Weiss temperature is much rougher than an ordering temperature, and can have the wrong sign where couplings compete.", "A coupling's neighbours are the number of such pairs that an atom of its first site has, on average.", "With the same couplings, quantum spins S would have mean-field and Curie–Weiss temperatures (S + 1)/S times as large as these classical ones.", "The model leaves out the spins' dipolar energy, which matters where they order at a few kelvin.", "With a U the couplings and magnons may still be too strong. Classical spins order too low, which can hide that in the temperature.", "The remaining notes are on the crystal's structure and ground state.", "r²SCAN can make the volume of a compound of divalent Eu 5% too small.", "r²SCAN puts europium's filled 4f states too high, so the real gap may be much wider than r²SCAN's.", "r²SCAN+rVV10 can choose the wrong magnetic order, or give one to a crystal that really has none."], "caution": "Some of these results are doubtful; see the notes after them.", "structure": {"cell": {"a": 6.029, "c": 5.993}, "sites": [["Sr", "2e", 0, 0.5, 0.5], ["Eu", "1a", 0, 0, 0], ["As", "1b", 0, 0, 0.5], ["Cl", "1d", 0.5, 0.5, 0.5], ["Cl", "2f", 0, 0.5, 0]], "relaxed_in": "r²SCAN+rVV10", "starting_structure": "a calculated one from the Open Quantum Materials Database"}, "values": {"neel_temperature_K": null, "mean_field_temperature_K": 20, "curie_weiss_temperature_K": -20, "model_keeps_the_order": true, "magnon_bandwidth_meV": 1.5, "fastest_magnon_speed_km_per_s": 1.3, "slowest_magnon_speed_km_per_s": 0.1, "mean_spins_with_what_they_induce_μB": {"Eu": 7.01}, "chief_couplings": [{"pair": "Eu–Eu", "distance_Å": 5.99, "neighbours": 2, "spins": "opposed", "J_meV": -2.58}, {"pair": "Eu–Eu", "distance_Å": 6.03, "neighbours": 4, "spins": "parallel", "J_meV": 0.02}, {"pair": "Eu–Eu", "distance_Å": 11.99, "neighbours": 2, "spins": "parallel", "J_meV": -0.1}]}, "ground_state": {"method": "r²SCAN+rVV10", "program": "dft", "energy_above_hull_meV_per_atom": 36, "magnetic_order": "antiferromagnetic"}, "notes_on_the_results": {"notes": ["Europium's couplings are weak, so they can be sensitive to the PAW data, to the U, and to the orbitals on which that acts, which here are orthogonalised pseudo-atomic ones.", "In this calculation it is an insulator.", "All of one atom's couplings add up to: Eu +5.18 meV. In such a sum each counts as positive where it favours this order. The model fades them out between 7 and 14 Å, and each sum is of the faded ones, though the chief couplings are given whole. In the model, parallel spins lie 5.1 meV per spin above this order, with the structure held.", "In the model this order is stable against every small turn, so no spiral, canting or other order lies lower.", "In a classical Monte Carlo (UppASD) it orders at 2.6 K, against 20 K in mean field. Its couplings of over a twentieth of the strongest join the spins only into chains. The Monte Carlo's figure then rests on what little holds the order together, and on the shape of the sample that was simulated, so it isn't given as a value. Whether and where the real crystal orders would also depend on quantum fluctuations and on the anisotropy, which is left out.", "The response is on a k-mesh of 75 points, with a smearing of 0.05 eV."]}, "run_times": {"this_property": ["r²SCAN+U single point (14 atoms, 75 k-points, spin-polarised, light settings): 21 s on 4 vCPUs (Intel Xeon).", "r²SCAN+U single point with exchange couplings (14 atoms, 75 k-points, spin-polarised): 6.7 min on 4 vCPUs (Intel Xeon).", "UppASD, classical Heisenberg Monte Carlo temperature scan with the model's ground state and spin waves (2 spins and 56 couplings per cell, supercells of some thousands of spins): 70 s on 2 vCPUs (Intel Xeon).", "Together these used 31 vCPU-minutes."]}}